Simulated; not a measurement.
{"formula": "NiRh2Ir", "space_group": "I4/mmm", "property": "plasma frequency and Fermi velocity", "method": {"name": "r²SCAN", "program": "The DFT code and BoltzTraP2 26.3.1", "known_error": "In our tests on 28 metals, its plasma frequencies missed the measured ones by 13% in the median and were mostly too high, most of all in the magnets Fe and FeSn, at 1.7 and 2.6 times the measured."}, "notes": ["BoltzTraP2 interpolated the bands from 11831 irreducible k-points. The sums over the Fermi surface are at 300 K, without spin–orbit coupling. The plasma frequency is Drude's, unscreened. All electrons are taken to have one mean free path λ, which isn't calculated. Correlations that make electrons heavier are left out.", "These are the figures of the magnetic order that is given, and can change much with that order.", "The remaining notes are on the crystal's structure and ground state.", "r²SCAN can give a metal moments that are too large, or that the real one lacks, and can choose the wrong order."], "structure": {"cell": {"a": 3.731, "c": 7.541}, "sites": [["Ni", "2a", 0, 0, 0], ["Rh", "4d", 0, 0.5, 0.25], ["Ir", "2b", 0, 0, 0.5]], "relaxed_in": "r²SCAN", "starting_structure": "a calculated one from the Alexandria database"}, "values": {"plasma_frequency_eV": 4.77, "rms_fermi_velocity_1e5_m_per_s": 3.39, "resistivity_times_mean_free_path_1e-16_ohm_m2": 8.19, "lowest_plasma_frequency_eV": 3.76, "highest_plasma_frequency_eV": 5.2, "resistivity_times_mean_free_path_along_best_axis_1e-16_ohm_m2": 7.13, "resistivity_times_mean_free_path_along_worst_axis_1e-16_ohm_m2": 11.7}, "ground_state": {"method": "r²SCAN", "program": "dft", "energy_above_hull_meV_per_atom": 14, "magnetic_order": "antiferromagnetic"}, "notes_on_the_results": {"notes": ["The plasma frequency is 5.20 eV in the ab plane and 3.76 along c, with a root mean square of 4.77. On their own k-mesh, these sums have 0.99 states per eV and atom at the Fermi level.", "The resistivity times λ is 7.13 × 10⁻¹⁶ Ω m² in the ab plane and 11.7 along c, with a harmonic mean of 8.19."]}, "run_times": {"this_property": ["r²SCAN single point with band energies, 39 runs (8 atoms, 2,400 k-points, spin-polarised): from 42 s (bands at 564 k-points) to 79 s (bands at 563 k-points) on 16 vCPUs (AMD EPYC), summing to 40 min.", "BoltzTraP2, band interpolation and Boltzmann transport, 3 runs (8 atoms, 18 bands): from 7 s (614 irreducible k-points) to 21 s (1,440 irreducible k-points) on 4 vCPUs (AMD EPYC), summing to 37 s.", "BoltzTraP2, band interpolation and Boltzmann transport, 2 runs (8 atoms, 18 bands): 46 s (4,348 irreducible k-points) and 7.8 min (11,831 irreducible k-points) on 32 vCPUs.", "Together these used 15 vCPU-hours."]}}